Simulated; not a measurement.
{"formula": "CsAuSe2", "space_group": "Cmcm", "property": "band gap", "method": {"name": "HSE06, without phonons or spin–orbit coupling, but for the values that name the coupling", "program": "dft", "known_error": "In our tests on 150 semiconductors to which it gave 1 to 4 eV, HSE06 missed the measured gap by 0.3 eV on average, and was up to about 1 eV too narrow in ionic ones."}, "notes": ["HSE06's band edges were sought on its k-mesh, at points where the ground state's bands lie at or near their edges, and where its own levels pointed to a narrower gap. So a place that symmetry doesn't fix is usually taken from those bands, and is only rough.", "The change that spin–orbit coupling makes to the gap is from HSE06 made self-consistent with it.", "Coordinates of k are in the reciprocal axes of the conventional cell."], "caution": "The crystal's structure or ground state is in some doubt; see the notes after the results.", "structure": {"cell": {"a": 6.383, "b": 13.811, "c": 7.354}, "sites": [["Cs", "4c", 0, 0.1548, 0.25], ["Au", "4c", 0, 0.4984, 0.25], ["Se", "8f", 0, 0.3799, 0.5021]], "relaxed_in": "r²SCAN+rVV10", "starting_structure": "a calculated one from the Alexandria database"}, "values": {"band_gap_eV": 1.72, "gap_type": "indirect", "valence_top_at": "near k = (0.37, 0, 0)", "conduction_bottom_at": "zone-boundary point k = (0, 1, 0.5)", "least_direct_gap_eV": 1.93, "least_direct_gap_at": "near k = (0, 1, 0.45)", "band_gap_with_spin_orbit_eV": 1.72, "least_direct_gap_with_spin_orbit_eV": 1.93}, "ground_state": {"method": "r²SCAN+rVV10", "program": "dft", "energy_above_hull_meV_per_atom": 65, "band_gap_eV": 1.04, "band_gap_with_spin_orbit_eV": 1.04, "magnetic_order": "none"}, "notes_on_the_results": {"notes": ["The remaining notes are on the crystal's structure and ground state.", "The crystal lies 65 meV per atom above another structure of this formula, one built by analogy with a form of KAuSe₂, in space group P4/mbm."]}, "run_times": {"this_property": ["HSE06 single point with band energies, 2 runs (8 atoms): 18 s (3×3×3 k-mesh, bands at 3 k-points) and 22 s (48 k-points, bands at 2 k-points) on 16 vCPUs (Intel Xeon).", "HSE06+SOC single point with band energies (8 atoms, 3×3×3 k-mesh, bands at 3 k-points): 68 s on 32 vCPUs (Intel Xeon).", "Together these used 47 vCPU-minutes."]}}